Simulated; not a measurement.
{"formula": "Y3MgAgAu2In2", "space_group": "Amm2", "property": "plasma frequency and Fermi velocity", "method": {"name": "r²SCAN", "program": "The DFT code and BoltzTraP2 26.3.1", "known_error": "In our tests on 28 metals, its plasma frequencies missed the measured ones by 13% in the median and were mostly too high, most of all in the magnets Fe and FeSn, at 1.7 and 2.6 times the measured."}, "notes": ["BoltzTraP2 interpolated the bands from 443 irreducible k-points. The sums over the Fermi surface are at 300 K, without spin–orbit coupling. The plasma frequency is Drude's, unscreened. All electrons are taken to have one mean free path λ, which isn't calculated. Correlations that make electrons heavier are left out."], "values": {"plasma_frequency_eV": 3.75, "rms_fermi_velocity_1e5_m_per_s": 5.05, "resistivity_times_mean_free_path_1e-16_ohm_m2": 18.9, "lowest_plasma_frequency_eV": 2.64, "highest_plasma_frequency_eV": 5.3, "resistivity_times_mean_free_path_along_best_axis_1e-16_ohm_m2": 9.78, "resistivity_times_mean_free_path_along_worst_axis_1e-16_ohm_m2": 35.6}, "structure": {"cell": {"a": 3.929, "b": 13.546, "c": 7.717}, "sites": [["Y", "2a", 0, 0, 0], ["Y", "4d", 0, 0.2065, 0.3839], ["Mg", "2b", 0.5, 0, 0.336], ["Ag", "2a", 0, 0, 0.5836], ["Au", "4e", 0.5, 0.1622, 0.0944], ["In", "4e", 0.5, 0.1297, 0.7144]], "relaxed_in": "r²SCAN", "starting_structure": "a calculated one from the Open Quantum Materials Database"}, "ground_state": {"method": "r²SCAN", "program": "dft", "energy_above_hull_meV_per_atom": 0, "magnetic_order": "none"}, "notes_on_the_results": {"notes": ["The plasma frequency is 5.30 eV along a, 2.65 along c and 2.64 along b, with a root mean square of 3.75. On their own k-mesh, these sums have 0.48 states per eV and atom at the Fermi level.", "The resistivity times λ is 9.78 × 10⁻¹⁶ Ω m² along a, 35.2 along c and 35.6 along b, with a harmonic mean of 18.9."]}, "run_times": {"this_property": ["r²SCAN single point with band energies (9 atoms, 210 k-points, bands at 72 k-points): 39 s on 4 vCPUs (AMD EPYC).", "r²SCAN single point with band energies, 4 runs (9 atoms, 210 k-points): from 19 s (bands at 175 k-points) to 28 s (bands at 443 k-points) on 16 vCPUs (AMD EPYC), summing to 1.7 min.", "BoltzTraP2, band interpolation and Boltzmann transport, 3 runs (9 atoms, 6 bands): from 6 s (72 irreducible k-points) to 7 s (443 irreducible k-points) on 4 vCPUs (Intel Xeon), summing to 20 s.", "Together these used 31 vCPU-minutes."]}}